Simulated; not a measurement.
{"formula": "Cu2In2SeS3", "space_group": "C2", "property": "point defect", "of": {"defect": "Gd on In's site"}, "method": {"name": "HSE06 supercell at one k-point, with the atoms held where r²SCAN left them after a search in PBEsol, and corrected for its size, with the 4f electrons of Gd held in the core, as many as Gd³⁺ has", "program": "VASP 6.6.1, with our DFT code for the band gap and the permittivities, and pydefect 0.10.1 for the correction", "known_error": "This sort of defect wasn't checked systematically, but donors' levels deeper than 0.1 eV were 0.3 eV from measured ones on average, and anion vacancies' 0.5 eV; any level at which the 4f shell of Gd gains or loses an electron is missing, and so is any charge that needs one."}, "notes": ["Charges from +2 to −2 were calculated, in a supercell of 48 atoms whose images lie 10.5 Å apart. There, at one mean-value k-point, away from Γ, VASP relaxed 13 defect structures with PBEsol, and then, with r²SCAN, the best at each charge that the defect held. A relaxation stops, often at its first step in the second functional, once it is predicted to gain under 4 meV more in the first or 8 meV in the second, and that gain is counted. One that runs out of steps may have up to 50 meV left. The size correction (after Kumagai and Oba) uses a static permittivity of 11.1 to 11.9 by axis, from our DFT code's perturbation theory with r²SCAN. That functional gives this crystal a direct gap of only 0.29 eV, so the permittivity is a rough one, from a coarse k-mesh that avoids the points of high symmetry.", "VASP then ran HSE06 on one of the defect's structures and on the perfect cell, with the atoms held. Those are the states that were stable in r²SCAN or might become so, and the hybrid hasn't tested any other charge. The valence-band top is the perfect cell's highest level, moved by r²SCAN's step from its k-point to the true top, and the gap of 1.1 eV is HSE06's by our DFT code.", "The 4f electrons of Gd are held in the core, so any band edge, level or trapping that they would bring is left out.", "An electron that might trap itself beside it wasn't sought. Only the nearest neighbours are listed, so longer bonds may be left out.", "The remaining notes are on the crystal's structure and ground state.", "r²SCAN puts Cu's and Ag's filled d levels too high, so such a compound's gap is typically 0.6 to 1.1 eV too narrow, and can close."], "values": {"host_band_gap_eV": 1.09, "stable_charges": [0], "transition_levels": []}, "structure": {"cell": {"a": 12.565, "b": 5.593, "c": 5.586, "beta": 116.28}, "sites": [["Cu", "4c", 0.1324, 0, 0.3984], ["In", "4c", 0.1263, 0.4805, 0.8717], ["Se", "2a", 0, 0.7727, 0], ["S", "2b", 0, 0.2086, 0.5], ["S", "4c", 0.25, 0.7368, 0.7243]], "relaxed_in": "r²SCAN", "starting_structure": "a calculated one from the Open Quantum Materials Database"}, "ground_state": {"method": "r²SCAN", "program": "our DFT code", "energy_above_hull_meV_per_atom": 3, "magnetic_order": "none"}, "notes_on_the_results": {"notes": ["The defect is neutral at every Fermi level, with no level found in the gap. No positive state was found to be stable in the gap. No negative state was found to be stable in the gap.", "Counting from the valence-band top, the study from r²SCAN's energies, in the same gap, has no level in the gap.", "At a charge of 0, it has 3 S at 2.62 Å and 1 Se at 2.73 Å, where In had 3 S at 2.50 Å and 1 Se at 2.59 Å."]}, "run_times": {"this_property": ["Our DFT code, r²SCAN single point (8 atoms, 48 k-points): 8 s on 4 vCPUs (AMD EPYC).", "Our DFT code, HSE06 single point (8 atoms, 100 k-points): 77 s on 16 vCPUs (AMD EPYC).", "Our DFT code, r²SCAN single point with band energies (8 atoms, 135 k-points, bands at 4 k-points): 17 s on 4 vCPUs (AMD EPYC).", "Our DFT code, r²SCAN DFPT permittivity and Born charges with their ground state (8 atoms, 48 k-points): 1.9 min on 16 vCPUs (AMD EPYC).", "Our DFT code, r²SCAN DFPT Γ-point phonons with their ground state (8 atoms, 48 k-points): 12 min on 16 vCPUs (AMD EPYC).", "pydefect, finite-size charge corrections, 12 runs: 1 to 2 s each on 4 vCPUs (AMD EPYC), summing to 21 s.", "Its runs, timed or not, include those on the perfect crystal, and the semilocal search for the defect's structures."]}}